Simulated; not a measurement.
{"formula": "CuSbBO5", "space_group": "C2/c", "property": "electronic permittivity and Born charges", "method": {"name": "HSE06 perturbation theory, with the ions held, on the structure from r²SCAN, in its magnetic order", "program": "dft", "known_error": "In our tests of HSE06 on 15 magnetic insulators, beside four in which it gave no value or didn't finish, the electronic permittivity was typically 6% from the measured one, and no crystal's mean error was much over 10%, except in two compounds of Eu, whose values were 20 and 51% too high."}, "notes": ["The indices and the reflectance, at normal incidence, hold well below the gap and above the vibrations, and the polarisability is by Clausius and Mossotti's relation. A single permittivity is a mean over directions, and the single index and the reflectance follow from the mean electronic permittivity. The principal indices are listed lowest first, and the birefringence is their spread.", "Tensors have x along a and y in the plane of a and b, and a Born tensor is that of the atom at its site's listed position, with a row for each direction of the field. An element's sites are numbered in the structure's order.", "The values leave out spin–orbit coupling.", "The remaining notes are on the crystal's structure and ground state.", "r²SCAN can choose the wrong magnetic order, or give one to a crystal that really has none."], "caution": "Some of these results are doubtful; see the notes after them.", "structure": {"cell": {"a": 6.759, "b": 7.81, "c": 7.136, "beta": 117.69}, "sites": [["Cu", "4e", 0, 0.3526, 0.25], ["Sb", "4a", 0, 0, 0], ["B", "4e", 0, 0.6776, 0.25], ["O", "4e", 0, 0.1082, 0.25], ["O", "8f", 0.0855, 0.2242, 0.6321], ["O", "8f", 0.1737, 0.4523, 0.891]], "relaxed_in": "r²SCAN", "starting_structure": "a calculated one from the Alexandria database"}, "values": {"electronic_permittivity": 3.76, "refractive_index": 1.94, "principal_refractive_indices": [1.835, 1.976, 2.002], "birefringence": 0.167, "reflectance_below_the_gap": 0.102, "electronic_polarisability_Å3_per_formula_unit": 9.54, "electronic_permittivity_tensor": [[3.69, 0, 0.26], [0, 4.01, 0], [0.26, 0, 3.58]], "born_charges_e": [{"site": "Cu", "mean": 2.3, "tensor": [[2.34, 0, 0.58], [0, 2.49, 0], [0.55, 0, 2.09]]}, {"site": "Sb", "mean": 5.02, "tensor": [[5.27, 0.05, -0.09], [-0.4, 4.5, 0.4], [0.42, 0.51, 5.28]]}, {"site": "B", "mean": 2.72, "tensor": [[2.48, 0, 0.06], [0, 3.39, 0], [-0.78, 0, 2.3]]}, {"site": "O1", "mean": -2.14, "tensor": [[-1.7, 0, 0.55], [0, -2.21, 0], [0.46, 0, -2.51]]}, {"site": "O2", "mean": -1.99, "tensor": [[-1.94, 0.39, 0.34], [0.49, -2.2, -0.53], [0.45, -0.4, -1.83]]}, {"site": "O3", "mean": -1.96, "tensor": [[-2.26, -0.34, -0.89], [-0.11, -1.89, -0.31], [-0.77, -0.29, -1.75]]}]}, "ground_state": {"method": "r²SCAN", "program": "dft", "energy_above_hull_meV_per_atom": 92, "magnetic_order": "antiferromagnetic"}, "notes_on_the_results": {"notes": ["Where the gap without exact exchange is narrow or closed, as it is here, HSE06's electronic permittivity can be far off.", "The structure's stability wasn't tested in HSE06. In r²SCAN a vibration at Γ is imaginary, at 142i cm⁻¹.", "The remaining notes are on the crystal's structure and ground state.", "Without a U, the gap in r²SCAN of a compound with moments on an open d shell can be several times too narrow."]}, "run_times": {"this_property": ["HSE06 single point (16 atoms, 48 k-points, spin-polarised): 79 s on 16 vCPUs (Intel Xeon).", "HSE06 DFPT permittivity and Born charges with their ground state (16 atoms, 48 k-points, further k-points of its own for the field's response, spin-polarised): 4.6 min on 32 vCPUs (Intel Xeon).", "Together these used 2.8 vCPU-hours."]}}